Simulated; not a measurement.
{"material": "amorphous SiO₂/largely crystalline HfO₂ with an oxide layer of 75% Sn and 25% Mo", "family": "dipole layers between amorphous silica and largely crystalline hafnia", "design": {"dopant": "Sn", "codopant": "Mo", "share": 25}, "added_cations_1e14_per_cm2": {"Mo": 1.81, "Sn": 5.44}, "method": "Learned potentials made this structure. NEP89 quenched the two films, and PET-MAD relaxed them, and then, with every mass set to 25 u, melted the middle of the stack at 5000 K, held it at 3200 K for 4.5 ps, cooled it to 1400 K in 9 ps and then to 100 K, and relaxed it. r²SCAN at 500 eV (PAW, Γ point, dipole correction) then relaxed it for up to 12 steps, towards 0.12 eV/Å. Atoms tagged 0 stayed where the potentials put them, and those tagged 2 moved as one body. The undoped stacks' and crystalline oxides' values were calculated beforehand in the DFT code, with the same PAW files. A threshold shift is the vacuum step of a blank, which is the same stack with a layer of HfO₂, less this stack's.", "check_against_measurements": "This method missed its check: for six elements, differences between mean shifts were 0.32 V off, where 0.25 was allowed and predicting no change gives 0.44. That supports a large change's direction, and not its size. The other quantities are unchecked. No measured shift was compared for Mo. No measured shift was compared for Sn.", "limits": "There is no silicon channel, gate metal or fixed charge, and the layer was put at the interface by hand. The potentials have no explicit long-range electrostatics. PET-MAD's energies favour large dipoles more than r²SCAN's do, so it probably exaggerates differences between layers. The slab's free faces can set its gap. The melt's height is fixed by an assumed volume for each oxide, which the added thickness mostly repeats.", "note": "This is one small glass. Its step scatters from glass to glass by 0.6 to 1.2 V, depending on the layer, so only the mean of many is a prediction. A state's shares are as the DFT code divides it among the atoms, and another division would give other shares.", "zero_of_the_shifts": "The blank only adds HfO₂ to HfO₂, which should shift nothing, yet its vacuum step lies 0.26 ± 0.05 V from that of the stack with no layer, for an unknown cause. So the zero of these shifts is unsure by about that much, and those from the blank were mostly more negative than the measured ones. This layer's mean shift is negative from the blank and positive from the stack with no layer, so the calculation doesn't show which way it moves a threshold.", "threshold_shift_of_all_cells_V": {"mean": -0.128, "standard_error": 0.074, "cells": 120, "mean_from_the_stack_with_no_layer": 0.146}, "r2SCAN": {"vacuum_step_hafnia_less_silica_eV": -2.13, "slab_gap_eV": 3.262, "highest_filled_state_shares": {"Si": 0.02, "O": 0.96, "Hf": 0.01, "Sn": 0.01, "Mo": 0.0}, "lowest_empty_state_shares": {"Si": 0.02, "O": 0.5, "Hf": 0.02, "Sn": 0.19, "Mo": 0.27}, "threshold_shift_V": 0.048, "largest_force_left_eV_per_angstrom": 0.524, "dopants": {"Mo": {"effective_coordination_number": 3.91, "oxygen_bond_angstrom": 1.789, "share_of_its_oxygens_on_Si": 0.2, "share_of_its_oxygens_on_Hf": 0.1}, "Sn": {"effective_coordination_number": 4.98, "oxygen_bond_angstrom": 2.015, "share_of_its_oxygens_on_Si": 0.43, "share_of_its_oxygens_on_Hf": 0.3}}, "Si_O_Si_bridges": 41, "oxygens_on_one_Si": 14, "O_O_bonds": 0}, "structure_from_the_learned_potentials": {"cell_angstrom": [10.5, 10.5, 30.0], "elements": "Si Si Si O O Si O Si O O O O O Si O Si O Si O O O Si O O Si O O O O O Si Si Si O Si Si O Si O O O O Si O Si O O O O O Si Si O O O Si Si O O O Si O O Si O O O O O O O O Hf O O O Hf O O O O O O O O O O O Hf Hf O O O O Hf O Hf Hf Hf Hf Hf O O O O Hf O Hf O Hf Hf O O O O Hf O O Hf O Hf Hf Hf O O Hf Hf O Hf Hf O O O O Hf O O O O O O O O O Sn Sn Mo O O O O O O O Sn O Mo O O Sn O O O O Sn Sn O O O O", "tags": "10000010011110101010001000001111110011000001101000111111111011110110100012221221221222211111122111212121121212221121112221122111221221211122122111111111111111111111111111", "positions_angstrom": [[3.773, 6.229, 12.271], [4.351, 6.326, 9.057], [2.448, 8.462, 8.208], [2.838, 4.144, 6.368], [7.627, 9.33, 5.51], [5.653, 1.527, 7.958], [5.103, 0.772, 9.291], [7.677, 0.293, 6.205], [6.146, 0.677, 6.638], [8.8, 4.972, 12.422], [8.18, 1.558, 16.594], [4.082, 6.276, 10.672], [3.224, 7.679, 12.741], [7.079, 5.138, 6.311], [7.14, 3.239, 13.689], [1.261, 4.443, 6.618], [1.681, 3.521, 10.466], [0.442, 7.311, 6.559], [3.934, 9.699, 11.217], [1.574, 8.473, 6.825], [0.241, 3.421, 5.817], [9.214, 2.897, 6.133], [6.965, 3.875, 10.958], [8.537, 1.519, 5.474], [8.112, 7.9, 6.14], [5.745, 7.101, 8.899], [7.882, 7.853, 7.761], [10.353, 6.924, 8.01], [9.529, 4.134, 10.065], [10.143, 8.131, 13.472], [0.249, 7.346, 9.604], [10.335, 8.95, 12.099], [8.272, 4.812, 10.863], [0.802, 5.99, 10.282], [7.291, 6.694, 8.75], [4.309, 4.074, 7.047], [4.28, 2.897, 11.317], [1.475, 10.062, 17.26], [3.362, 9.729, 8.556], [4.557, 2.524, 7.359], [8.149, 4.062, 5.749], [8.451, 0.153, 7.623], [8.473, 1.536, 8.491], [9.877, 8.099, 10.757], [3.758, 0.076, 9.864], [7.405, 5.312, 7.902], [1.445, 8.41, 9.446], [3.285, 7.091, 8.123], [7.002, 2.208, 8.561], [9.685, 7.836, 5.706], [2.925, 9.243, 12.442], [8.724, 3.616, 13.305], [7.968, 6.278, 10.169], [3.692, 3.572, 14.483], [9.238, 3.79, 14.815], [8.715, 1.09, 11.541], [2.696, 2.497, 11.158], [9.073, 1.252, 9.964], [9.272, 2.358, 12.441], [4.376, 4.826, 8.481], [2.43, 3.822, 13.507], [4.955, 5.819, 13.341], [2.154, 2.436, 12.703], [0.593, 4.466, 9.778], [0.984, 4.418, 8.238], [2.625, 1.17, 10.25], [1.39, 9.414, 11.985], [9.368, 2.627, 7.731], [6.281, 8.288, 13.222], [7.318, 6.586, 5.576], [1.026, 5.926, 5.98], [5.529, 4.662, 6.121], [1.243, 9.945, 20.374], [3.801, 6.392, 22.703], [6.288, 1.145, 24.462], [3.801, 9.891, 22.705], [6.348, 3.09, 20.42], [6.331, 6.392, 22.506], [1.084, 6.388, 22.527], [5.083, 4.69, 20.843], [6.288, 4.643, 24.46], [3.489, 1.138, 24.523], [5.506, 1.193, 20.722], [8.728, 8.14, 24.526], [1.043, 4.638, 24.483], [6.288, 8.148, 24.456], [9.058, 2.885, 22.711], [0.358, 0.253, 18.265], [6.334, 9.818, 20.332], [3.719, 8.05, 19.27], [5.094, 8.136, 20.871], [2.664, 2.858, 18.663], [7.673, 6.304, 18.594], [6.33, 9.899, 22.502], [2.34, 6.389, 24.106], [5.81, 6.771, 15.901], [1.267, 6.315, 20.416], [9.15, 4.505, 19.285], [10.176, 1.136, 23.006], [9.024, 1.278, 18.345], [7.581, 9.89, 24.09], [2.413, 8.166, 20.778], [1.085, 9.89, 22.525], [0.327, 6.516, 15.867], [2.626, 0.921, 20.177], [2.34, 2.887, 24.106], [10.407, 4.548, 20.9], [10.173, 4.636, 23.008], [7.521, 8.071, 20.459], [7.581, 6.389, 24.093], [2.34, 9.889, 24.107], [9.057, 9.888, 22.709], [10.349, 8.356, 20.681], [0.056, 1.071, 20.885], [6.333, 2.888, 22.503], [1.334, 2.74, 20.277], [2.35, 4.566, 20.473], [2.787, 0.518, 16.861], [7.581, 2.886, 24.092], [3.488, 8.139, 24.522], [4.919, 4.641, 22.987], [3.687, 4.716, 18.805], [6.38, 6.371, 20.368], [1.085, 2.883, 22.524], [3.804, 2.89, 22.707], [9.035, 7.968, 19.131], [4.028, 1.376, 18.585], [5.292, 9.32, 15.648], [4.918, 8.143, 22.984], [4.92, 1.141, 22.986], [5.1, 1.483, 16.688], [1.044, 8.14, 24.483], [8.727, 4.636, 24.524], [1.116, 4.287, 14.323], [10.174, 8.139, 23.008], [7.636, 4.755, 20.631], [8.015, 10.315, 19.303], [0.897, 9.456, 15.909], [1.044, 1.141, 24.483], [8.73, 1.136, 24.525], [8.169, 6.992, 15.227], [9.058, 6.388, 22.714], [3.487, 4.64, 24.521], [2.505, 6.459, 18.844], [4.662, 5.169, 15.222], [4.138, 0.411, 15.232], [6.636, 8.369, 14.852], [10.344, 2.865, 18.906], [5.012, 6.454, 18.911], [9.42, 10.281, 12.123], [2.113, 9.126, 18.448], [1.096, 4.058, 16.956], [9.066, 4.689, 17.127], [8.032, 9.476, 14.958], [9.812, 8.324, 15.403], [6.314, 4.196, 16.062], [0.114, 4.76, 15.806], [2.649, 5.08, 12.511], [4.846, 9.847, 18.915], [6.004, 2.526, 12.13], [9.184, 8.51, 17.308], [10.209, 6.306, 19.11], [3.137, 10.153, 13.763], [7.105, 0.98, 11.712], [7.453, 5.791, 16.65], [6.663, 2.261, 15.574], [5.497, 1.442, 14.089], [3.689, 5.04, 16.88], [5.138, 3.08, 18.822], [7.884, 2.708, 19.207]]}, "structure_after_r2SCAN": {"cell_angstrom": [10.5, 10.5, 30.0], "elements": "Si Si Si O O Si O Si O O O O O Si O Si O Si O O O Si O O Si O O O O O Si Si Si O Si Si O Si O O O O Si O Si O O O O O Si Si O O O Si Si O O O Si O O Si O O O O O O O O Hf O O O Hf O O O O O O O O O O O Hf Hf O O O O Hf O Hf Hf Hf Hf Hf O O O O Hf O Hf O Hf Hf O O O O Hf O O Hf O Hf Hf Hf O O Hf Hf O Hf Hf O O O O Hf O O O O O O O O O Sn Sn Mo O O O O O O O Sn O Mo O O Sn O O O O Sn Sn O O O O", "tags": "10000010011110101010001000001111110011000001101000111111111011110110100012221221221222211111122111212121121212221121112221122111221221211122122111111111111111111111111111", "positions_angstrom": [[3.592, 6.317, 12.179], [4.351, 6.326, 9.057], [2.448, 8.462, 8.208], [2.838, 4.144, 6.368], [7.627, 9.33, 5.51], [5.653, 1.527, 7.958], [5.081, 0.803, 9.298], [7.677, 0.293, 6.205], [6.146, 0.677, 6.638], [8.782, 4.998, 12.369], [7.915, 1.766, 16.392], [3.962, 6.313, 10.62], [2.95, 7.732, 12.614], [7.079, 5.138, 6.311], [7.087, 3.353, 13.606], [1.261, 4.443, 6.618], [1.525, 3.526, 10.507], [0.442, 7.311, 6.559], [3.853, 9.757, 11.193], [1.574, 8.473, 6.825], [0.241, 3.421, 5.817], [9.214, 2.897, 6.133], [6.866, 3.994, 10.905], [8.537, 1.519, 5.474], [8.112, 7.9, 6.14], [5.745, 7.101, 8.899], [7.882, 7.853, 7.761], [10.353, 6.924, 8.01], [9.428, 4.135, 9.993], [10.091, 8.155, 13.251], [0.222, 7.364, 9.572], [10.236, 9.048, 11.929], [8.224, 4.855, 10.826], [0.664, 5.998, 10.304], [7.291, 6.694, 8.75], [4.309, 4.074, 7.047], [4.18, 3.008, 11.233], [1.182, 10.378, 16.924], [3.362, 9.729, 8.556], [4.557, 2.524, 7.359], [8.149, 4.062, 5.749], [8.451, 0.153, 7.623], [8.473, 1.536, 8.491], [9.794, 8.227, 10.582], [3.719, 0.124, 9.835], [7.405, 5.312, 7.902], [1.485, 8.352, 9.469], [3.285, 7.091, 8.123], [7.002, 2.208, 8.561], [9.685, 7.836, 5.706], [2.765, 9.316, 12.34], [8.696, 3.652, 13.259], [7.97, 6.332, 10.168], [3.769, 3.672, 14.342], [9.298, 3.816, 14.724], [8.623, 1.142, 11.496], [2.617, 2.543, 11.125], [9.083, 1.264, 9.951], [9.205, 2.382, 12.403], [4.376, 4.826, 8.481], [2.414, 3.868, 13.488], [4.844, 5.986, 13.169], [2.135, 2.47, 12.705], [0.494, 4.482, 9.753], [0.984, 4.418, 8.238], [2.584, 1.228, 10.196], [1.262, 9.596, 11.834], [9.368, 2.627, 7.731], [5.859, 8.63, 13.024], [7.318, 6.586, 5.576], [1.026, 5.926, 5.98], [5.529, 4.662, 6.121], [0.889, 10.24, 20.013], [3.406, 6.702, 22.336], [5.893, 1.456, 24.095], [3.406, 10.201, 22.338], [5.987, 3.414, 20.063], [5.935, 6.702, 22.138], [0.688, 6.698, 22.16], [4.694, 5.002, 20.494], [5.892, 4.953, 24.093], [3.094, 1.448, 24.156], [5.111, 1.503, 20.292], [8.333, 8.45, 24.159], [0.648, 4.948, 24.116], [5.893, 8.458, 24.088], [8.662, 3.195, 22.344], [0.075, 0.56, 17.945], [5.973, 10.092, 19.983], [3.362, 8.344, 18.916], [4.717, 8.438, 20.515], [2.357, 3.098, 18.366], [7.317, 6.624, 18.262], [5.935, 10.209, 22.134], [1.945, 6.699, 23.739], [5.602, 7.078, 15.646], [0.892, 6.642, 20.059], [8.802, 4.795, 18.964], [9.78, 1.447, 22.639], [8.741, 1.534, 18.14], [7.186, 10.2, 23.723], [2.05, 8.477, 20.434], [0.689, 10.2, 22.158], [0.079, 6.738, 15.535], [2.26, 1.21, 19.907], [1.944, 3.197, 23.739], [10.035, 4.852, 20.558], [9.777, 4.946, 22.641], [7.138, 8.352, 20.152], [7.186, 6.7, 23.726], [1.944, 10.199, 23.74], [8.662, 10.198, 22.342], [9.976, 8.669, 20.34], [-0.368, 1.359, 20.495], [5.937, 3.198, 22.136], [0.984, 3.031, 19.939], [1.958, 4.872, 20.11], [2.511, 0.818, 16.566], [7.185, 3.196, 23.725], [3.093, 8.449, 24.155], [4.524, 4.951, 22.62], [3.281, 5.013, 18.461], [5.996, 6.667, 20.004], [0.69, 3.193, 22.157], [3.408, 3.2, 22.34], [8.643, 8.291, 18.811], [3.753, 1.681, 18.34], [5.211, 9.664, 15.542], [4.523, 8.453, 22.617], [4.525, 1.451, 22.619], [4.847, 1.764, 16.477], [0.649, 8.45, 24.116], [8.332, 4.946, 24.157], [1.231, 4.313, 14.482], [9.778, 8.449, 22.641], [7.257, 5.066, 20.272], [7.694, 10.516, 18.986], [0.593, 9.772, 15.585], [0.649, 1.451, 24.116], [8.335, 1.446, 24.158], [7.93, 7.239, 14.856], [8.663, 6.699, 22.347], [3.092, 4.951, 24.154], [2.137, 6.777, 18.506], [4.498, 5.424, 15.031], [3.942, 0.644, 15.028], [6.409, 8.667, 14.598], [10.009, 3.16, 18.578], [4.637, 6.746, 18.551], [9.257, 10.309, 12.085], [1.781, 9.411, 18.097], [0.864, 4.681, 17.12], [8.816, 4.999, 16.847], [7.87, 9.699, 14.553], [9.579, 8.556, 15.089], [6.128, 4.472, 15.87], [0.022, 4.996, 15.694], [2.517, 5.138, 12.495], [4.508, 10.119, 18.564], [5.914, 2.638, 12.026], [8.868, 8.729, 16.956], [9.821, 6.629, 18.809], [2.974, 10.156, 13.703], [7.012, 1.097, 11.601], [7.26, 6.109, 16.328], [6.417, 2.51, 15.398], [5.358, 1.576, 13.887], [3.333, 5.382, 16.537], [4.814, 3.444, 18.46], [7.564, 2.959, 18.95]]}, "run_times": ["melt and quench of 2 cells with the learned potential PET-MAD, 64 runs (170 atoms): 3,435 to 5,877 s each on 4 vCPUs (AMD EPYC, Intel Xeon).", "r²SCAN relaxation, 128 runs (170 atoms): 149 to 1,060 s each on 16 vCPUs (AMD EPYC, Intel Xeon).", "HSE06 single point, 3 runs (170 atoms): 478 to 799 s each on 16 vCPUs (AMD EPYC, Intel Xeon)."]}